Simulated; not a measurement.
{"formula": "C10H8Cl2N2OPb", "space_group": "C2", "property": "one free layer's structure and bands, and the energy to peel it off the crystal", "method": {"name": "r²SCAN+rVV10, with HSE06 for the gap that is marked so", "program": "dft", "known_error": "In our tests its exfoliation energies lay within the wide scatter of measurements for three crystals and 35% under the one measurement for a fourth, the gaps of 11 monolayers were on average a fifth narrower than tunnelling spectra give on a substrate (which itself narrows them), and the ionisation energies of three dichalcogenides were within 0.15 eV of the usual values on a substrate, so that with the narrow gaps their affinities came out 0.4 to 0.6 eV too large, while wide-gap BN's ionisation energy was 1.5 eV too small. Those tests were all without HSE06."}, "notes": ["X lies along the layer's a, and Y along its b.", "Here k is in the reciprocal vectors of the layer's cell.", "The layer's other figures leave out spin–orbit coupling.", "The shortest contact between the crystal's layers is H–O.", "The layer was relaxed with about 14 Å of vacuum between its images, keeping its symmetry, and wasn't tested for distortions or unstable vibrations. Its cell is converged to about 0.3% by its stress, with any steps made between relaxations in fixed cells.", "The space group and the ground state are the bulk crystal's, as are the sizes of the errors in the later notes, though their warnings about the method hold for the layer too.", "The remaining notes are on the crystal's structure and ground state.", "The gap in r²SCAN+rVV10 is typically 20 to 30% too narrow, by our tests."], "caution": "Some of these results are doubtful; see the notes after them.", "values": {"exfoliation_energy_meV_per_Å2": 19.4, "exfoliation_energy_meV_per_atom": 41, "layer_band_gap_eV": 1.85, "layer_gap_is_direct": null, "layer_least_direct_gap_eV": 1.91, "layer_least_direct_gap_at": "a point near k = (0.22, 0.5)", "layer_band_gap_hse06_eV": 2.59, "layer_band_gap_with_spin_orbit_eV": 1.83, "layer_ionisation_energy_eV": 5.39, "layer_electron_affinity_eV": 3.53, "layer_magnetic_order": "none", "layer_thickness_between_outermost_nuclei_Å": 6.44, "layer_strain_when_freed_percent": {"least": -4.9, "greatest": 2.4}, "layer_spacing_in_the_crystal_Å": 5.81, "shortest_contact_between_layers_Å": 2.19}, "structure": {"free_layer": {"layer_group_in_its_standard_setting": "p211", "cell": {"a": 4.09, "b": 24.033, "gamma": 90.0}, "columns": ["element", "x", "y", "height_Å"], "atoms": [["N", 0.4622, 0.3726, -1.446], ["N", 0.1627, 0.1082, -0.345], ["N", 0.1627, 0.8918, 0.345], ["N", 0.4622, 0.6274, 1.446], ["H", 0.7133, 0.3765, -3.222], ["H", 0.9689, 0.2827, -2.924], ["H", 0.9369, 0.1915, -2.868], ["H", 0.1835, 0.0996, -2.391], ["H", 0.1114, 0.8772, -1.671], ["H", 0.8725, 0.7833, -1.391], ["H", 0.4761, 0.727, -0.871], ["H", 0.2354, 0.6339, -0.388], ["H", 0.2354, 0.3661, 0.388], ["H", 0.4761, 0.273, 0.871], ["H", 0.8725, 0.2167, 1.391], ["H", 0.1114, 0.1228, 1.671], ["H", 0.1835, 0.9004, 2.391], ["H", 0.9369, 0.8085, 2.868], ["H", 0.9689, 0.7173, 2.924], ["H", 0.7133, 0.6235, 3.222], ["Pb", 0.2973, 0.0, 0.0], ["Pb", 0.3216, 0.5, 0.0], ["C", 0.6687, 0.3502, -2.366], ["C", 0.8037, 0.2986, -2.168], ["C", 0.9774, 0.1789, -1.841], ["C", 0.1144, 0.1273, -1.583], ["C", 0.74, 0.2682, -1.001], ["C", 0.8835, 0.213, -0.775], ["C", 0.0732, 0.8598, -0.682], ["C", 0.9349, 0.8076, -0.516], ["C", 0.4012, 0.3451, -0.288], ["C", 0.5379, 0.2937, -0.056], ["C", 0.5379, 0.7063, 0.056], ["C", 0.4012, 0.6549, 0.288], ["C", 0.9349, 0.1924, 0.516], ["C", 0.0732, 0.1402, 0.682], ["C", 0.8835, 0.787, 0.775], ["C", 0.74, 0.7318, 1.001], ["C", 0.1144, 0.8727, 1.583], ["C", 0.9774, 0.8211, 1.841], ["C", 0.8037, 0.7014, 2.168], ["C", 0.6687, 0.6498, 2.366], ["O", 0.3229, 0.4198, -1.697], ["O", 0.3229, 0.5802, 1.697], ["Cl", 0.811, 0.9902, -2.004], ["Cl", 0.82, 0.5625, -1.349], ["Cl", 0.82, 0.4375, 1.349], ["Cl", 0.811, 0.0098, 2.004]], "relaxed_in": "r²SCAN+rVV10"}, "bulk_crystal": {"cell": {"a": 16.554, "b": 3.995, "c": 17.797, "beta": 94.62}, "sites": [["N", "4c", 0.1162, 0, 0.4104], ["N", "4c", 0.1688, 0.0052, 0.8957], ["H", "4c", 0.04, 0.7476, 0.332], ["H", "4c", 0.077, 0.1883, 0.8219], ["H", "4c", 0.1186, 0.8704, 0.2252], ["H", "4c", 0.1392, 0.9753, 0.7084], ["H", "4c", 0.1668, 0.0767, 0.1405], ["H", "4c", 0.1992, 0.2623, 0.4799], ["H", "4c", 0.213, 0.911, 0.6208], ["H", "4c", 0.2366, 0.3041, 0.0355], ["Pb", "2a", 0, 0.0919, 0], ["Pb", "2b", 0, 0.8841, 0.5], ["C", "4c", 0.0953, 0.8948, 0.3402], ["C", "4c", 0.1402, -0.0342, 0.2801], ["C", "4c", 0.1331, 0.0477, 0.825], ["C", "4c", 0.1696, 0.9276, 0.7636], ["C", "4c", 0.1846, 0.1777, 0.4224], ["C", "4c", 0.2109, 0.1571, 0.2915], ["C", "4c", 0.2236, 0.2059, 0.1533], ["C", "4c", 0.2334, 0.2603, 0.3655], ["C", "4c", 0.2386, 0.8288, 0.9067], ["C", "4c", 0.2439, 0.7588, 0.7725], ["O", "4c", 0.1385, 0.1428, 0.9538], ["Cl", "4c", 0.0395, 0.5983, 0.1137], ["Cl", "4c", 0.0824, 0.355, 0.595]], "relaxed_in": "r²SCAN+rVV10", "starting_structure": "a measured one from the Crystallography Open Database"}}, "ground_state": {"method": "r²SCAN+rVV10", "program": "dft", "energy_above_hull_meV_per_atom": 278, "magnetic_order": "none"}, "notes_on_the_results": {"notes": ["The layer changes its shape when it's freed, with atoms moving by up to 1.5 Å.", "The layer's gap comes out indirect, with its valence top at a point near k = (0.24, 0.33) and its conduction bottom at Y, but by under 0.1 eV, too little for the method to settle.", "In HSE06, by the DFT code, at the same positions and without spin–orbit coupling, the layer's gap is 2.59 eV, direct or nearly so. The crystal's gap in HSE06 is 3.06 eV.", "In the DFT code's r²SCAN+rVV10, the layer's gap is 1.83 eV with spin–orbit coupling and 1.85 eV without."]}, "run_times": {"this_property": ["r²SCAN+rVV10 single point, 2 runs (48 atoms): 18 s (30 k-points) and 20 s (6 k-points, cell with vacuum) on 16 vCPUs (AMD EPYC).", "r²SCAN+rVV10 relaxation in a fixed cell (48 atoms, 6 k-points, cell with vacuum, 16 steps): 82 s on 16 vCPUs (AMD EPYC).", "r²SCAN+rVV10 relaxation in a fixed cell, 10 runs (48 atoms): from 34 s (6 k-points, cell with vacuum, 7 steps) to 70 s (30 k-points, 14 steps) on 16 vCPUs (AMD EPYC), summing to 8.8 min.", "r²SCAN+rVV10 single point, 13 runs (48 atoms): from 12 s to 20 s (both of those: 30 k-points) on 16 vCPUs (AMD EPYC), summing to 3.5 min.", "r²SCAN+rVV10 single point with band energies, 6 runs (48 atoms, 6 k-points): from 41 s (bands at 25 k-points, cell with vacuum) to 2.0 min (bands at 59 k-points, cell with vacuum) on 16 vCPUs (AMD EPYC), summing to 6.6 min.", "HSE06 single point with band energies, 2 runs (48 atoms, bands at 3 k-points): 57 s (4 k-points, cell with vacuum) and 57 s (20 k-points) on 32 vCPUs (AMD EPYC).", "r²SCAN+rVV10+SOC single point with band energies (48 atoms, 5 k-points, bands at 16 k-points, cell with vacuum): 86 s on 16 vCPUs (AMD EPYC).", "Together these used 7.0 vCPU-hours."]}}